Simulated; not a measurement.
{"formula": "Cu7Ag", "space_group": "P4/mmm", "property": "optical response and colour of a metal", "method": {"name": "r²SCAN", "program": "dft", "known_error": "In our tests on 21 metals, its reflectance near 633 nm missed the measured one by 4 percentage points in the median, but by 19 to 28 in copper, TiN and AuAl₂, and in an earlier test by 38 in VN."}, "notes": ["The spectrum is that of independent particles, without local fields or spin–orbit coupling. The free electrons' damping isn't calculated, but taken as 0.1 eV. The transitions between bands are smeared by 0.1 eV, and their lifetimes, which would smooth peaks and dips, are left out.", "A reflectance is a flat surface's at normal incidence, and the colour is that of its mirror reflection in daylight. They and ε are means over polarisations. The film is free-standing and has that mean ε, and the sunlight is AM1.5G. The sphere is far smaller than the wavelength, and a value for a range is a mean over photon energy.", "r²SCAN puts the filled d bands of Cu too high, so any transitions from them begin too low, in a true metal by some tenths of an eV.", "The lowest plasmon is taken as the first energy at which ε₁ rises through zero with an ε₂ under 2, or under 5 if that zero is sharp."], "values": {"unscreened_plasma_energy_of_free_electrons_eV": 8.62, "polarisation_of_plasmon_and_onset": "none, as they are those of the mean ε", "lowest_plasmon_eV": null, "interband_onset_eV": null, "reflectance_percent": {"450 nm": 57, "550 nm": 67, "633 nm": 72, "650 nm": 74}, "permittivity_at_633_nm": {"ε1": -10, "ε2": 7.7}, "interband_ε2": {"0.5 eV": 14, "0.75 eV": 3.9, "1 eV": 1.6, "1.25 eV": 0.76, "1.5 eV": 0.46, "2 eV": 7.0, "3 eV": 6.5, "5 eV": 6.3}, "plasmonic_quality_−ε1/ε2_at_633_nm": 1.4, "colour_CIELAB": {"L*": 85, "a*": 1, "b*": 9, "C*": 9}, "sunlight_absorbed_by_an_opaque_piece_percent": 19, "daylight_through_a_10_nm_film_percent": 41, "width_of_hyperbolic_range_eV": 0.0, "absorption_of_a_small_sphere_in_water_um2_per_um3": {"400 to 700 nm": 29, "700 to 1350 nm": 1.0}, "mean_interband_ε2_from_800_to_2500_nm": 2.8}, "structure": {"cell": {"a": 5.216, "c": 3.587}, "sites": [["Cu", "1a", 0, 0, 0], ["Cu", "2f", 0, 0.5, 0], ["Cu", "4k", 0.24, 0.24, 0.5], ["Ag", "1c", 0.5, 0.5, 0]], "relaxed_in": "r²SCAN", "starting_structure": "a calculated one from the Open Quantum Materials Database"}, "ground_state": {"method": "r²SCAN", "program": "dft", "energy_above_hull_meV_per_atom": 58, "magnetic_order": "none"}, "notes_on_the_results": {"notes": ["The mean ε₁ first rises through zero at 9.35 eV, but with an ε₂ of 2.1 that is too damped to count as a plasmon. With such a loss a zero counts only if its width is under a fifth of its energy, and this one's width is more than that energy. The mean ε has no plasmon up to 22 eV.", "Up to 8 eV, the mean ε₂ of the transitions between bands has local peaks of 7.4 at 2.2 eV and 7.1 at 4.7 eV. It is already over 1 at 0.3 eV, the lowest energy that is looked at, so no onset is given. But it falls under 1 higher up. Counting only energies below 5 eV, it stays there longest from 1.15 eV, and that stretch ends at 1.65 eV.", "The absorption of a small sphere of it in water has no strong, clear peak between 0.5 and 5 eV, but rises to 82 μm² per μm³ by 5 eV. The sphere's plasmon needs ε₁ near −3.5 and a small ε₂.", "The remaining notes are on the crystal's structure and ground state.", "Another structure of this formula, one from OQMD in space group Pmmm, lies 7 meV per atom below the crystal."]}, "run_times": {"this_property": ["r²SCAN single point with independent-particle optics (8 atoms, 588 k-points, 294-point k-mesh for the optics, 110 bands, k·p interpolation between the k-points): 75 s on 4 vCPUs (AMD EPYC)."]}}